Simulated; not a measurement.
{"formula": "La3TaO7", "space_group": "Cmcm", "property": "surface energy and band edges", "of": {"face": "(1 1 0)", "terminations": ["half a plane of O, with O at 0.23 Å beneath it as cut", "half a plane of O, with 3 O at 1.56 Å beneath it as cut"]}, "method": {"name": "r²SCAN on a slab, with HSE06 for the band edges that are marked so", "program": "dft", "known_error": "In our tests on ten faces, ionisation energies were on average 0.4 eV off in HSE06 and 0.8 in r²SCAN, and up to 1.1 and 1.7 too low (MgO), and seven faces' affinities 0.3 and 0.4 eV off on average, and up to 0.9 and 1.2; the surface energy is untested."}, "notes": ["The band edges are the crystal's own, and leave out the face's states in the gap, which either side may hold.", "The cut leaves half of one plane on each side, and a face that ends in a whole plane can have very different values.", "The cut breaks 15.2 La–O (2.34 to 2.78 Å) and 1.9 Ta–O (1.99 Å) bonds per nm², for the two new faces together.", "The slab's two sides differ, so its energy and stress are their means, and any pair of numbers is in the order of the terminations.", "The slab is bare and stoichiometric. A learned potential (PET-OMat) chose its cut and starting positions, from which r²SCAN relaxed it, with its middle held. A reconstruction may have been missed.", "The values leave out spin–orbit coupling.", "The remaining notes are on the crystal's structure and ground state.", "In a wide-gap oxide of Ti, V, Nb, Ta, Mo or W, the gap in r²SCAN is typically 0 to 15% below the measured edge of absorption, by our tests."], "caution": "Some of these results are doubtful; see the notes after them.", "structure": {"cell": {"a": 11.198, "b": 7.58, "c": 7.778}, "sites": [["La", "4a", 0, 0, 0], ["La", "8g", 0.2269, 0.2982, 0.25], ["Ta", "4b", 0, 0.5, 0], ["O", "4c", 0, 0.4375, 0.25], ["O", "8g", 0.1301, 0.0246, 0.25], ["O", "16h", 0.1242, 0.315, 0.533]], "relaxed_in": "r²SCAN", "starting_structure": "a calculated one from the Materials Project", "slab": {"atoms": 66, "thickness_A": 18.8, "surface_cell": {"a": 6.76, "b": 7.78, "gamma": 90.0}}}, "values": {"mean_surface_energy_J_per_m2": 0.92, "ionisation_energy_eV": [5.67, 6.42], "electron_affinity_eV": [1.69, 2.44], "ionisation_energy_hse06_eV": [6.35, 7.07], "electron_affinity_hse06_eV": [1.32, 2.04], "filled_surface_states_above_valence_top_eV": 0.28, "mean_tensile_surface_stress_averaged_over_directions_N_per_m": 1.5, "outer_atoms_move_out_from_slab_middle_A": [{"O": -0.28}, {"O": -0.43}]}, "ground_state": {"method": "r²SCAN", "program": "dft", "energy_above_hull_meV_per_atom": 0, "magnetic_order": "none"}, "notes_on_the_results": {"notes": ["The surface energy isn't converged with thickness: a thinner slab gives 1.01 J/m².", "The surface stress isn't converged with thickness: a thinner slab gives 1.1 N/m.", "The remaining notes are on the crystal's structure and ground state.", "Learned potentials relaxed some other structures of this formula and put them higher, and DFT didn't calculate them, so one may still be lower."]}, "run_times": {"this_property": ["The learned potential PET-OMat, first guess at the structure, which DFT may not use (22 atoms): 9 s on 4 vCPUs (Intel Xeon).", "The learned potential PET-OMat, screening and relaxations of candidate slabs, 3 runs (at most 128 atoms): from 3.5 min (1 face) to 12 min (13 faces) on 16 vCPUs (AMD EPYC), summing to 19 min.", "r²SCAN relaxation in a fixed cell, 6 runs (cell with vacuum): from 89 s (44 atoms, 9 k-points, 8 steps) to 34 min (132 atoms, 6 k-points, 10 steps) on 16 vCPUs, summing to 74 min.", "r²SCAN single point, 10 runs (cell with vacuum): from 16 s (44 atoms, 4 k-points) to 3.6 min (132 atoms, 6 k-points) on 16 vCPUs, summing to 12 min.", "r²SCAN single point, 4 runs: from 6 s (22 atoms, 36 k-points) to 30 s (44 atoms, 4 k-points, cell with vacuum) on 4 vCPUs (AMD EPYC), summing to 58 s.", "r²SCAN single point with band energies, 3 runs (cell with vacuum): from 2.6 min (66 atoms, 9 k-points, bands at 13 k-points) to 19 min (132 atoms, 6 k-points, bands at 17 k-points) on 16 vCPUs, summing to 27 min.", "r²SCAN single point with band energies (22 atoms, 3×3×3 k-mesh, bands at 1 k-point): 6 s on 4 vCPUs (AMD EPYC).", "HSE06 single point with band energies (22 atoms, 3×3×3 k-mesh, bands at 4 k-points): 1.9 min on 16 vCPUs (AMD EPYC).", "HSE06 single point (88 atoms, 2 k-points, cell with vacuum): 92 min on 32 vCPUs (Intel Xeon).", "HSE06 single point, 2 runs (44 atoms, 4 k-points, cell with vacuum): 12 to 17 min each on 16 vCPUs (Intel Xeon).", "Together these used 93 vCPU-hours.", "These runs were for 3 cuts of its faces together."]}}